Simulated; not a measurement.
{"formula": "PdAgSn", "space_group": "P4/nmm", "property": "plasma frequency and Fermi velocity", "method": {"name": "r²SCAN", "program": "The DFT code and BoltzTraP2 26.3.1", "known_error": "In our tests on 28 metals, its plasma frequencies missed the measured ones by 13% in the median and were mostly too high, most of all in the magnets Fe and FeSn, at 1.7 and 2.6 times the measured."}, "notes": ["BoltzTraP2 interpolated the bands from 192 irreducible k-points. The sums over the Fermi surface are at 300 K, without spin–orbit coupling. The plasma frequency is Drude's, unscreened. All electrons are taken to have one mean free path λ, which isn't calculated. Correlations that make electrons heavier are left out."], "structure": {"origin_choice": 2, "cell": {"a": 3.556, "c": 8.73}, "sites": [["Pd", "2c", 0.25, 0.25, 0.091], ["Ag", "2c", 0.25, 0.25, 0.4254], ["Sn", "2c", 0.25, 0.25, 0.774]], "relaxed_in": "r²SCAN", "starting_structure": "a calculated one from the Alexandria database"}, "values": {"plasma_frequency_eV": 6.88, "rms_fermi_velocity_1e5_m_per_s": 9.78, "resistivity_times_mean_free_path_1e-16_ohm_m2": 10.6, "lowest_plasma_frequency_eV": 6.24, "highest_plasma_frequency_eV": 7.18, "resistivity_times_mean_free_path_along_best_axis_1e-16_ohm_m2": 9.83, "resistivity_times_mean_free_path_along_worst_axis_1e-16_ohm_m2": 12.7}, "ground_state": {"method": "r²SCAN", "program": "dft", "energy_above_hull_meV_per_atom": 122, "magnetic_order": "none"}, "notes_on_the_results": {"notes": ["The plasma frequency is 7.18 eV in the ab plane and 6.24 along c, with a root mean square of 6.88. On their own k-mesh, these sums have 0.35 states per eV and atom at the Fermi level.", "The resistivity times λ is 9.83 × 10⁻¹⁶ Ω m² in the ab plane and 12.7 along c, with a harmonic mean of 10.6."]}, "run_times": {"this_property": ["r²SCAN single point with band energies, 3 runs (6 atoms, 384 k-points): from 18 s (bands at 75 k-points) to 26 s (bands at 320 k-points) on 4 vCPUs (Intel Xeon), summing to 65 s.", "BoltzTraP2, band interpolation and Boltzmann transport, 2 runs (6 atoms, 5 bands): 11 s (192 irreducible k-points) and 12 s (75 irreducible k-points) on 4 vCPUs (AMD EPYC).", "Together these used 5.9 vCPU-minutes."]}}